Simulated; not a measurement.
{"material": "amorphous Si₆₈Y₁₈P₁₄ oxide", "family": "silicate glasses and oxynitrides", "design": {"base": "Si", "second": "P", "second_percent": 14, "third": "Y", "third_percent": 18, "fourth": null, "fourth_percent": 0, "nitrogen": 0}, "nominal_atomic_percent": {"O": 66.44, "P": 4.7, "Si": 22.82, "Y": 6.04}, "method": "One cell of this glass, which learned potentials quenched from the melt and DFT then relaxed. One cell's values scatter about the glass's. Springs kept the hot anions from pairing. So fast a quench leaves more disorder than a real glass has, and the composition may really crystallise or unmix. VASP then calculated the cells in r²SCAN+rVV10 at one k-point, without spin. A cell counts as relaxed if no force is over 0.15 eV/Å. A learned potential proposes how the ions follow a strain or a field, and directions in which it slides are pinned. That can leave one cell's modulus a fifth too high. The moduli are Voigt's averages, an upper bound. Neighbours are counted within 1.32 times the cation's usual distance to its three nearest anions, and their means are over the cations. The mean bond length averages each kind of bond's median. The formation energy is from the elements' crystals and molecules, whose runs had their own cutoff and k-meshes, with no correction. The electrons' responses are plain r²SCAN's. The spectrum is of independent electrons on a finer mesh, with the empty bands raised by HSE06's shift. Tauc's line is fitted where α is 30,000 to 200,000 per cm, and no gap is given where it ends well below the cells' lowest transitions. The index is at 633 nm, from ε∞ in a finite field, with that spectrum's dispersion.", "check_against_measurements": {"summary": "Against measurements on dense films and bulk glasses of oxides and oxynitrides, this method's mean error, and its root-mean-square error in a change, were: density 1% low and 5% (45 cases); Young's modulus 18% low and 21% (29 cases); index 1% high and 3% (34 cases); dielectric constant κ 3% low and 37% (76 cases); Tauc gap 13% low and 23% (31 cases, and 1 with no value). Over amorphous materials of all sorts, they were 1% high and 2% for 50 bond lengths, and 1% high and 13% for 53 coordination numbers. No formation energy or thermal conductivity was compared.", "properties": {"density": {"bar": "met", "least_change_taken_as_resolved": "12%"}, "Young's modulus": {"bar": "missed, with an error in a change of 21% (23% among films), against a bar of 11% and 64% for predicting no change", "least_change_taken_as_resolved": "26%"}, "refractive index": {"bar": "missed, with an error in a change of 4.1% among films, against a bar of 3.5% and 19% for predicting no change", "least_change_taken_as_resolved": "7%"}, "dielectric constant κ": {"bar": "missed, with an error in a change of 37% (45% among films), against a bar of 15% and 90% for predicting no change", "least_change_taken_as_resolved": "57%"}, "Tauc gap": {"bar": "missed, with an error in a change of 23%, against a bar of 9% and 39% for predicting no change", "least_change_taken_as_resolved": "26%"}, "mean bond length": {"bar": "missed, with an error in a change of 2.7% among films, against a bar of 2% and 22% for predicting no change", "least_change_taken_as_resolved": "4%"}, "mean coordination number": {"bar": "missed, with an error in a change of 13% (15% among films), against a bar of 10% and 69% for predicting no change", "least_change_taken_as_resolved": "17%"}}}, "atoms_in_the_cell": {"O": 66, "P": 5, "Si": 23, "Y": 5}, "density_g_per_cm3": 2.582, "youngs_modulus_gpa": 61.516, "mean_coordination": 4.242, "mean_bond_length_angstrom": 1.734, "formation_energy_ev_per_atom": -3.011, "bulk_modulus_gpa": 35.578, "shear_modulus_gpa": 25.382, "failures": [], "structure_from_the_learned_potential": {"cubic_cell_side_angstrom": 11.406, "positions_angstrom": {"O": [[11.142, 11.083, 0.412], [4.266, 11.095, 0.069], [4.065, 1.833, 9.858], [0.764, 4.735, 9.444], [7.882, 10.083, 9.175], [8.167, 2.959, 3.087], [0.741, 9.897, 9.616], [1.066, 6.436, 6.992], [8.668, 1.724, 0.805], [9.511, 6.069, 10.741], [10.67, 2.387, 2.386], [8.686, 8.001, 5.709], [10.328, 2.75, 8.486], [3.415, 3.731, 4.937], [7.947, 1.287, 8.713], [6.502, 8.579, 10.852], [5.661, 6.093, 9.647], [2.449, 10.991, 5.098], [1.386, 2.62, 3.874], [4.216, 9.087, 4.291], [4.87, 5.672, 3.847], [7.216, 1.263, 4.863], [7.233, 4.782, 11.078], [10.492, 6.942, 2.168], [4.327, 6.085, 1.108], [7.713, 10.71, 0.385], [4.562, 3.807, 0.122], [2.024, 10.378, 0.967], [1.083, 5.083, 4.786], [9.567, 5.522, 6.532], [1.96, 0.632, 7.367], [3.197, 4.155, 9.277], [2.317, 4.845, 0.22], [9.568, 10.331, 4.868], [10.852, 1.15, 4.742], [0.117, 9.318, 2.145], [4.954, 0.107, 5.099], [10.201, 0.303, 9.519], [3.741, 11.15, 2.757], [0.33, 10.489, 6.236], [6.224, 1.412, 11.246], [10.649, 7.363, 8.961], [2.652, 6.798, 9.803], [6.845, 11.089, 6.942], [1.792, 7.226, 2.043], [5.895, 3.674, 9.279], [7.855, 5.1, 8.677], [1.347, 3.212, 6.547], [4.104, 8.828, 1.342], [0.747, 0.276, 2.656], [3.483, 4.045, 2.332], [8.588, 8.532, 3.135], [2.157, 7.321, 4.901], [9.383, 4.216, 1.104], [9.715, 0.612, 6.978], [1.195, 1.14, 10.158], [5.621, 11.307, 9.189], [2.391, 9.528, 7.176], [5.593, 3.029, 3.613], [11.069, 7.119, 5.046], [0.162, 7.695, 11.392], [7.038, 9.949, 4.663], [6.705, 0.917, 2.335], [8.895, 6.054, 4.012], [8.022, 6.458, 1.535], [9.178, 8.69, 10.939]], "P": [[0.632, 10.629, 1.547], [1.048, 6.501, 5.47], [6.7, 5.003, 9.601], [3.66, 4.736, 0.99], [1.857, 10.792, 6.544]], "Si": [[1.802, 3.62, 5.107], [4.45, 3.38, 9.95], [9.219, 2.814, 1.869], [8.98, 7.017, 2.724], [2.153, 5.271, 9.991], [4.446, 4.164, 3.776], [0.381, 7.716, 1.612], [6.879, 2.062, 3.497], [0.209, 1.644, 3.436], [6.519, 11.296, 5.395], [5.028, 0.661, 10.462], [3.865, 10.61, 4.318], [9.566, 1.323, 8.442], [8.535, 5.395, 0.444], [0.22, 11.294, 10.173], [8.455, 9.191, 4.621], [7.786, 9.495, 10.692], [9.517, 6.611, 5.415], [10.443, 11.357, 5.728], [7.094, 11.313, 8.494], [3.636, 10.351, 1.361], [7.346, 0.796, 0.844], [10.219, 7.558, 10.491]], "Y": [[1.28, 8.161, 8.51], [3.627, 7.368, 3.239], [4.678, 7.62, 10.944], [10.121, 5.082, 8.472], [1.332, 2.514, 8.53]]}}, "structure_relaxed_by_dft": {"cubic_cell_side_angstrom": 11.395, "positions_angstrom": {"O": [[11.146, 11.074, 0.424], [4.29, 11.102, 0.101], [4.076, 1.822, 9.853], [0.732, 4.738, 9.446], [7.9, 10.052, 9.176], [8.205, 2.928, 3.116], [0.765, 9.876, 9.636], [1.029, 6.436, 6.965], [8.703, 1.721, 0.822], [9.504, 6.046, 10.727], [10.71, 2.395, 2.403], [8.698, 8.031, 5.665], [10.313, 2.738, 8.447], [3.457, 3.764, 4.925], [7.945, 1.265, 8.715], [6.489, 8.586, 10.864], [5.67, 6.086, 9.697], [2.408, 11.011, 5.109], [1.438, 2.59, 3.91], [4.162, 9.088, 4.309], [4.914, 5.692, 3.814], [7.186, 1.261, 4.881], [7.257, 4.709, 11.051], [10.45, 6.947, 2.133], [4.316, 6.099, 1.075], [7.735, 10.704, 0.391], [4.547, 3.808, 0.12], [2.038, 10.387, 0.984], [1.086, 5.065, 4.774], [9.553, 5.543, 6.503], [1.785, 0.621, 7.347], [3.176, 4.15, 9.278], [2.307, 4.843, 0.222], [9.514, 10.368, 4.782], [10.865, 1.158, 4.764], [0.137, 9.296, 2.136], [4.917, 0.106, 5.146], [10.225, 0.302, 9.502], [3.734, 11.164, 2.782], [0.282, 10.401, 6.175], [6.256, 1.423, 11.236], [10.616, 7.365, 8.94], [2.635, 6.79, 9.779], [6.835, 11.042, 6.946], [1.781, 7.182, 2.054], [5.877, 3.679, 9.256], [7.836, 5.113, 8.661], [1.436, 3.259, 6.579], [4.104, 8.828, 1.359], [0.74, 0.255, 2.677], [3.484, 4.075, 2.328], [8.535, 8.536, 3.087], [2.161, 7.297, 4.892], [9.391, 4.219, 1.138], [9.689, 0.564, 6.969], [1.223, 1.141, 10.178], [5.632, 11.275, 9.206], [2.362, 9.534, 7.171], [5.611, 3.037, 3.574], [11.062, 7.097, 4.989], [0.176, 7.665, 11.367], [6.992, 9.946, 4.644], [6.728, 0.911, 2.34], [8.856, 6.068, 3.984], [7.979, 6.442, 1.505], [9.174, 8.662, 10.96]], "P": [[0.644, 10.616, 1.556], [1.04, 6.488, 5.443], [6.695, 4.989, 9.598], [3.655, 4.748, 0.978], [1.781, 10.768, 6.527]], "Si": [[1.85, 3.628, 5.115], [4.438, 3.375, 9.936], [9.252, 2.808, 1.89], [8.939, 7.02, 2.685], [2.131, 5.265, 9.984], [4.481, 4.185, 3.754], [0.379, 7.691, 1.602], [6.891, 2.058, 3.502], [0.246, 1.639, 3.458], [6.488, 11.283, 5.408], [5.049, 0.668, 10.471], [3.828, 10.615, 4.342], [9.56, 1.3, 8.423], [8.53, 5.366, 0.439], [0.246, 11.283, 10.179], [8.417, 9.203, 4.57], [7.792, 9.478, 10.702], [9.502, 6.624, 5.377], [10.407, 11.329, 5.696], [7.099, 11.276, 8.497], [3.648, 10.358, 1.384], [7.374, 0.8, 0.849], [10.209, 7.536, 10.482]], "Y": [[1.26, 8.144, 8.493], [3.632, 7.366, 3.229], [4.657, 7.652, 10.914], [10.092, 5.083, 8.441], [1.283, 2.51, 8.534]]}}, "run_times": ["melt and quench on the learned potential PET-MAD-S 1.6 (with VASP's single points, to correct its pressure), 6 runs (98 to 104 atoms): 5,032 to 8,193 s each on 4 vCPUs (AMD EPYC).", "r²SCAN+rVV10 relaxation in VASP, 6 runs (98 to 104 atoms): 271 to 1,129 s each on 16 vCPUs (AMD EPYC, Intel Xeon).", "r²SCAN response to a field in VASP, 4 runs (98 to 104 atoms): 1,526 to 1,759 s each on 16 vCPUs (AMD EPYC).", "r²SCAN response to a field in VASP (again, by damped steps, as the Born charges had missed their sum rule) (98 atoms): 3,265 s on 16 vCPUs (AMD EPYC).", "r²SCAN+rVV10 force constants in VASP, 4 runs (98 to 104 atoms): 589 to 702 s each on 16 vCPUs (AMD EPYC).", "r²SCAN+rVV10 elastic constants in VASP, 6 runs (98 to 104 atoms): 838 to 2,369 s each on 16 vCPUs (AMD EPYC, Intel Xeon).", "HSE06 levels in VASP, 4 runs (98 to 104 atoms): 183 to 256 s each on 16 vCPUs (AMD EPYC).", "r²SCAN optical spectrum in VASP, 4 runs (98 to 104 atoms): 478 to 781 s each on 16 vCPUs (AMD EPYC, Intel Xeon)."]}